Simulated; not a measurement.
{"formula": "Sr2CoMoO6", "space_group": "C2/m", "property": "surface energy and band edges", "of": {"face": "(1 1 1)", "termination": "O, with O at 0.31 Å beneath it as cut"}, "method": {"name": "r²SCAN+U (U = 2.3 eV on Co and 2.7 eV on Mo) on a slab", "program": "dft"}, "notes": ["The cut isn't flat, but goes round some atoms.", "The cut breaks 27.1 Sr–O (2.63 to 3.10 Å) and 9.0 Co–O (2.08 Å) bonds per nm², for the two new faces together.", "In the slab's middle, the orbitals that have a U started from the crystal's own filling. Near its faces they went on from a thinner slab's, which had started from that too. The free atoms were slightly shaken. The outer ions' other fillings weren't searched, and one may lie lower.", "The slab is bare and stoichiometric. A learned potential (PET-OMat) chose its cut and starting positions, from which r²SCAN+U relaxed it, with its middle held.", "The remaining notes are on the crystal's structure and ground state.", "In our tests on oxides, the gap in r²SCAN with a U missed measured ones by 0.5 eV on average, and was about as often too wide as too narrow.", "r²SCAN+U can choose the wrong magnetic order, or give one to a crystal that really has none.", "With a U, an order of the d orbitals can distort a crystal far more than it really does."], "caution": "Some of these results are doubtful; see the notes after them.", "values": {"surface_energy_J_per_m2": null, "ionisation_energy_eV": null, "electron_affinity_eV": null}, "structure": {"cell": {"a": 9.689, "b": 5.58, "c": 5.632, "beta": 125.52}, "sites": [["Sr", "4i", 0.2512, 0, 0.7553], ["Co", "2a", 0, 0, 0], ["Mo", "2d", 0, 0.5, 0.5], ["O", "4i", 0.2602, 0, 0.3149], ["O", "8j", 0.0289, 0.2593, 0.7677]], "relaxed_in": "r²SCAN+U (U = 2.3 eV on Co and 2.7 eV on Mo)", "starting_structure": "a calculated one from the Materials Project", "slab": {"atoms": 120, "thickness_A": 16.8, "surface_cell": {"a": 9.67, "b": 9.73, "gamma": 109.6}}}, "ground_state": {"method": "r²SCAN+U", "program": "dft", "energy_above_hull_meV_per_atom": 0, "magnetic_order": "antiferromagnetic"}, "notes_on_the_results": {"notes": ["The slab, or the cell that it's set against, may not have kept the crystal's state of spins and orbitals. So its figures are unreliable, and none is given as a value.", "The remaining notes are on the crystal's structure and ground state.", "The crystal's relaxation began in space group Fm-3m with 10 atoms in the primitive cell, and didn't keep that symmetry."], "on_the_method": {"known_error": "None applies, since it gives no value."}}, "run_times": {"this_property": ["The learned potential PET-OMat, first guess at the structure, which DFT may not use (20 atoms): 13 s on 4 vCPUs (Intel Xeon).", "The learned potential PET-OMat, screening and relaxations of candidate slabs, 4 runs: from 2.3 min (at most 96 atoms, 1 face) to 7.8 min (at most 200 atoms, 2 faces) on 16 vCPUs (AMD EPYC), summing to 21 min.", "r²SCAN+U relaxation in a fixed cell, 8 runs (spin-polarised): from 52 s (20 atoms, 81 k-points, 5 steps) to 14 min (120 atoms, 4 k-points, cell with vacuum, 8 steps) on 16 vCPUs (AMD EPYC), summing to 45 min.", "r²SCAN+U single point, 9 runs (spin-polarised): from 17 s (20 atoms, 72 k-points) to 6.0 min (120 atoms, 12 k-points, cell with vacuum) on 16 vCPUs (AMD EPYC), summing to 23 min.", "r²SCAN+U single point with band energies, 2 runs (120 atoms, spin-polarised, cell with vacuum): 10 min (9 k-points, bands at 14 k-points) and 11 min (12 k-points, bands at 22 k-points) on 16 vCPUs (AMD EPYC).", "r²SCAN+U single point with band energies (20 atoms, 30 k-points, bands at 1 k-point, spin-polarised): 27 s on 4 vCPUs (AMD EPYC).", "HSE06 single point with band energies (20 atoms, 30 k-points, bands at 3 k-points, spin-polarised): 87 s on 16 vCPUs (AMD EPYC).", "HSE06 single point, with its SCF unconverged, 2 runs (80 atoms, 6 k-points, spin-polarised, cell with vacuum): 11 to 24 min each on 32 vCPUs (AMD EPYC).", "Together these used 48 vCPU-hours.", "These runs were for 3 cuts of its faces together."]}}